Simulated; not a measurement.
{"formula": "Ag2PdF5", "space_group": "Immm", "property": "relaxed structure and formation energy", "method": {"name": "r²SCAN", "program": "dft", "known_error": "On oxides and halides in our tests, it missed measured formation enthalpies by 0.07 eV per atom and volumes by 1% on average. Its competing phases and elements may have used any of our builds. Put on one zero, their energies agreed within 0.13 meV per atom in nine of ten, but about one magnetic run in fifty ended in another state."}, "notes": ["The hull is built from a list of measured and predicted phases of these elements, in the same method. Most of those were relaxed by a learned potential and then loosely by DFT, which in a few left the potential's cell as it was.", "In our tests the cohesive energies of 22 transition metals missed by 0.4 eV per atom on average, and a compound carries its elements' errors in proportion.", "A label such as F1 counts that element's sites, in the structure's order.", "The formation energy is relative to fcc Ag, fcc Pd (ferromagnetic in r²SCAN, unlike the real metal; the moments lower that metal by about 10 meV per Pd atom) and F₂ molecules.", "Its gap is called direct or indirect in the zone of the magnetic cell, which is twice as large as the crystal's primitive cell and folds its bands.", "r²SCAN can choose the wrong magnetic order, or give one to a crystal that really has none."], "caution": "Some of these results are doubtful; see the notes after them.", "structure": {"cell": {"a": 4.191, "b": 5.411, "c": 9.954}, "sites": [["Ag", "4i", 0, 0, 0.3549], ["Pd", "2a", 0, 0, 0], ["F", "2b", 0, 0.5, 0.5], ["F", "8l", 0, 0.2535, 0.1412]], "relaxed_in": "r²SCAN", "before_relaxation": {"source": "a calculated one from the Alexandria database", "space_group": "C2/m", "cell": {"a": 6.85, "b": 10.372, "c": 4.182, "beta": 124.92}, "sites": [["Ag", "4g", 0, 0.3513, 0], ["Pd", "2a", 0, 0, 0], ["F", "2c", 0, 0, 0.5], ["F", "8j", 0.2484, 0.3615, 0.7685]]}}, "values": {"formation_energy_eV_per_atom": -1.365, "energy_above_hull_meV_per_atom": 7, "cohesive_energy_eV_per_atom": 3.14, "band_gap_eV": 0.75, "gap_is_direct": true, "least_direct_gap_eV": 0.75, "density_g_per_cm3": 6.14, "volume_Å3_per_atom": 14.11, "magnetic_order": "antiferromagnetic", "kind_of_order_is_decided_in_this_method": true, "net_moment_μB_per_formula_unit": 0.0, "dimensions_of_bonding": 3, "is_polar": false, "nearest_neighbours_Å": {"Pd–F": 1.96, "Ag–F": 2.48}, "neighbours": {"Ag": "6 F (4 at 2.48 and 2 at 2.53 Å) and 1 Ag at 2.89 Å", "Pd": "6 F (4 at 1.96 and 2 at 2.10 Å) [PdF₆ octahedron]", "F1": "2 Pd at 2.10 Å (180° apart)", "F2": "1 Pd at 1.96 Å and 3 Ag (2 at 2.48 and 1 at 2.53 Å)"}, "shortest_distances_of_other_pairs_Å": {"Ag–Pd": 3.53}, "lowest_mixture_of_other_formulas": [{"formula": "Ag2PdF6", "space_group": "P4_2/mnm", "share_of_atoms": 0.562, "formation_energy_eV_per_atom": -1.435, "structure_is_from": "OQMD"}, {"formula": "Ag2PdF4", "space_group": "P2_1/c", "share_of_atoms": 0.438, "formation_energy_eV_per_atom": -1.288, "structure_is_by_analogy": true}], "energy_above_that_mixture_meV_per_atom": 5}, "notes_on_the_results": {"notes": ["DFT reaches this structure both by itself and after a learned potential has taken the relaxation's first steps. No distortion of lower symmetry was looked for, except any that an order of spins or orbitals brings, so the crystal may be unstable against one.", "The crystal's relaxation began in space group C2/m with 8 atoms in the primitive cell, and ended within 0.03 Å of the higher symmetry of space group Immm.", "Through its 6 F, Ag shares edges with 6 Ag and 1 Pd, and corners with 4 Pd. Through its 6 F, Pd shares edges with 2 Ag, and corners with 8 Ag and 2 Pd (Pd–F–Pd 180°).", "The crystal lies 7 meV per atom above another structure of this formula, one from Alexandria in space group C2/c. That structure has a formation energy of −1.372 eV per atom and 14.2 Å³ per atom, and is listed with 16 atoms in its primitive cell. On its own mesh of k-points, that structure's gap is 1.1 eV in r²SCAN (a full calculation may find another magnetic order, and a gap that differs by about 1 eV).", "Without a U, the gap in r²SCAN of a compound with moments on an open d shell can be several times too narrow."]}, "run_times": {"relaxation_and_ground_state": ["The learned potential PET-MAD, first guess at the structure, which DFT may not use (8 atoms): 13 s on 4 vCPUs (AMD EPYC).", "r²SCAN single point, 12 runs (8 atoms): from 9 s (147 k-points, light settings) to 18 s (147 k-points, spin-polarised, light settings) on 4 vCPUs (AMD EPYC), summing to 2.3 min.", "r²SCAN single point, 4 runs (16 atoms, spin-polarised, light settings): from 5 s (80 k-points) to 10 s (120 k-points) on 16 vCPUs (AMD EPYC), summing to 34 s.", "r²SCAN relaxation, 9 runs: from 8 s (8 atoms, 320 k-points, 2 steps) to 51 s (16 atoms, 400 k-points, spin-polarised, 2 steps) on 16 vCPUs (AMD EPYC), summing to 3.4 min.", "r²SCAN relaxation, 2 runs (8 atoms): 13 s (135 k-points, 5 steps) and 18 s (120 k-points, 7 steps) on 4 vCPUs (AMD EPYC).", "r²SCAN single point with band energies, 3 runs (16 atoms, 400 k-points, spin-polarised): from 48 s (bands at 67 k-points) to 74 s (bands at 321 k-points) on 16 vCPUs (AMD EPYC), summing to 2.9 min.", "Together these used 2.0 vCPU-hours."]}}